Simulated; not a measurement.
{"material": "P4₁32 Mo₃Al₂C(100) on P6/mmm TaB₂(10-12)", "family": "joints between two conductors", "design": {"substrate": "TaB2", "film": "Mo3Al2C", "fit": 1}, "method": "One abrupt interface between two stoichiometric slabs in vacuum, at 0 K, with the film strained to the substrate. Indices are on the axes of each space group's standard setting. Each crystal was relaxed beforehand in r²SCAN+rVV10 in VASP. The learned potential PET-MAD ranked its faces and endings, and with D3 chose the arrangement, and but for magnetic metals and some other magnets set the film's thinning and inner displacements and each slab's far face, which DFT holds as they are. r²SCAN+rVV10 in our DFT code (PAW, 480 eV, dipole correction) relaxed up to 6 Å on each side of the interface, and the same atoms of each slab alone, for up to three pairs of endings. The values are those of the pair with the highest work of separation less the cost of its two cuts, which is the potential's less what the bare slabs gain in DFT. That pair's bare film is then compared, by its shape, with a table, made once beforehand, of the substrates that this library's calculations relaxed for the same cut of its face. Here the most like of them lies clearly above the lowest in a cell that tiles this one, of those with no more paired anions. So the film is also started from that lowest slab, strained to fit, and relaxed and run in the same way as the search's. It ends 0.24 J/m² lower, so the work of separation, the film's bare levels and the contact potential are that film's.", "check_against_measurements": {"summary": "The works were compared with published values for 30 pairs. The 6 pairs of solid elements, whose values rest on estimated surface energies, were 0.27 J/m² off (root mean square), but the 24 of a metal on a carbide, nitride or boride, mostly measured as liquid drops and then raised by 28% (the median by which the solid metals' calculated surface energies exceed their liquids' measured surface tensions), were 1.3 J/m² too high on average, and their differences hardly beat predicting none (1.15 against 1.26 J/m²). The work functions of 41 faces, nearly all of elements, were 0.31 eV off, and 0.11 eV too low on average. Works between other compounds, and the distance, are unchecked. About a fifth of the library was added after this comparison: most of its magnets, ordered alloys and semimetals, every crystal of over 24 atoms, and those with Pr, Nd or a noble gas.", "properties": {"work of separation": {"bar": "missed, with an error in a change of 1.18 J/m², against a bar of 0.45 and 1.44 for predicting no change", "least_change_taken_as_resolved": "1.45 J/m²"}, "contact potential": {"bar": "missed, with an error in a change of 0.41 eV, against a bar of 0.30 and 0.82 for predicting no change", "least_change_taken_as_resolved": "0.45 eV"}}}, "warnings": ["Nothing tests how far the two crystals would react in time, or whether this interface could be grown. Other faces, endings or oxygen contents can give very different values."], "caution": "Some of these results are doubtful; see the notes after them.", "substrate": {"formula": "TaB2", "space_group": "P6/mmm", "lattice_lengths_A": [3.082, 3.082, 3.31], "face": "(10-12)", "cells_in_the_ending": 1, "outer_planes_before_relaxing": "Ta, B at 0.5 Å, B at 0.9 Å, Ta at 1.4 Å", "on_the_relaxed_bare_face": "each element's outermost atom lies at a depth of 0.0 Å for Ta and 0.0 Å for B", "bare_work_function_eV": 4.16}, "film": {"formula": "Mo3Al2C", "space_group": "P4_132", "lattice_lengths_A": [6.846, 6.846, 6.846], "face": "(100)", "cells_in_the_ending": 1, "outer_planes_before_relaxing": "MoC, MoAl at 0.5 Å, MoAl at 1.3 Å, MoC at 1.7 Å", "on_the_relaxed_bare_face": "each element's outermost atom lies at a depth of 0.0 Å for Al, 0.6 Å for Mo and 1.0 Å for C", "note": "The lattice lengths are the unstrained crystal's, and the bare levels the strained film's.", "bare_work_function_eV": 4.32}, "fit": "2 cells of Mo₃Al₂C(100) on 5 of TaB₂(10-12), with [010] along [4-2-2-3], in 96.8 Å² and 204 atoms; the film is strained by +2.6% and +0.7% in the plane and −1.5% along its normal", "values": {"work_of_separation_J_per_m2": 4.25, "shortest_distance_across_A": 1.64, "contact_potential_eV": 0.16}, "standard_errors": {}, "definitions": {"work_of_separation_J_per_m2": "The energy to part the interface into two relaxed slabs, with the film still strained.", "shortest_distance_across_A": "The shortest distance between an atom of the substrate and one of the film.", "contact_potential_eV": "The film's work function less the substrate's, on the bare faces that join."}, "search": ["the learned potential PET-MAD, with D3's dispersion, relaxed 96 placings of 6 pairs of endings, and has a work of separation of 4.82 J/m² for this one, against its own bare slabs", "TaB₂ ends, before relaxing and in one cell of its face, in Ta, B at 0.5 Å, B at 0.9 Å, Ta at 1.4 Å", "Mo₃Al₂C ends, before relaxing and in one cell of its face, in MoC, MoAl at 0.5 Å, MoAl at 1.3 Å, MoC at 1.7 Å", "Mo₃Al₂C is chiral, and the search may have laid it in either hand"], "other_endings": ["with Mo₃Al₂C ending in MoAl, MoC at 0.5 Å, MoAl at 1.0 Å, MoAl at 1.8 Å, the search's own cells rank 0.15 J/m² behind in the same DFT, and that pair was taken no further", "with Mo₃Al₂C ending in MoAl, MoAl at 0.9 Å, MoC at 1.3 Å, MoAl at 1.8 Å, the search's own cells rank 0.43 J/m² behind in the same DFT, and that pair was taken no further"], "bonding": "shortest distance across 1.64 Å (C–B, the film's atom first); contacts within 1.17 times their covalent radii and 0.7 Å of both atoms' shortest: C–B 2.1 per nm² at 1.64–1.75 Å, Mo–B 8.3 per nm² at 2.24–2.54 Å, C–Ta 3.1 per nm² at 2.33–2.60 Å, Al–B 1.0 per nm² at 2.36 Å, Mo–Ta 13.4 per nm² at 2.62–3.27 Å, Al–Ta 11.4 per nm² at 2.70–3.20 Å", "structure": {"cell_A": [[3.082, 6.281, 0.0], [-12.328, 6.281, 0.0], [0.0, 0.0, 35.84]], "symbols": "B B Ta B B Ta B B Ta B B Ta B B Ta B B Ta B B Ta B B Ta B B Ta B B Ta B B Ta B B Ta B B Ta B B Ta B B Ta B B Ta B B Ta B B Ta B B Ta B B Ta B B Ta B B Ta B B Ta B B Ta B B Ta B B Ta B B Ta B B Ta B B Ta B B Ta B B Ta B B Ta B B Ta B B Ta B B Ta B B Ta B B Ta B B Ta B B Ta B B Ta Al Mo Mo Al Mo C Al Mo Mo Al Mo C Al Mo Mo Al Mo C Al Mo Mo Al Mo C Al Mo Mo Al Mo C Al Mo Mo Al Mo C Al Mo Mo Al Mo C Al Mo Mo Al Mo C Al Mo Mo Al Mo C Al Mo Mo Al Mo C Al Mo Mo Al Mo C Al Mo Mo Al Mo C Al Mo Mo Al Mo C Al Mo Mo Al Mo C", "substrate_atoms": 120, "positions_from_the_learned_potential_A": [[-6.16, 10.73, 6.59], [-7.7, 11.52, 6.84], [-7.7, 9.26, 7.41], [-7.7, 6.8, 7.64], [-9.25, 7.55, 8.09], [-9.25, 5.21, 8.77], [-6.16, 9.07, 9.2], [-7.71, 9.86, 9.66], [-7.7, 7.48, 10.1], [-7.7, 11.4, 10.6], [-9.25, 12.16, 11.06], [-6.16, 9.77, 11.51], [-6.16, 7.38, 11.96], [-7.71, 8.13, 12.44], [-10.79, 5.75, 12.92], [-7.71, 9.64, 13.4], [-9.25, 10.4, 13.88], [-6.16, 8.01, 14.28], [-9.25, 5.62, 14.76], [-7.71, 6.38, 15.18], [-7.67, 10.29, 15.74], [-7.68, 7.9, 16.07], [-9.18, 8.69, 16.62], [-9.2, 6.33, 17.01], [-6.16, 4.45, 6.59], [-7.7, 5.24, 6.84], [-4.62, 9.26, 7.41], [-4.62, 6.8, 7.64], [-6.16, 7.55, 8.09], [-6.16, 5.21, 8.77], [-3.08, 9.07, 9.2], [-4.62, 9.86, 9.66], [-4.62, 7.48, 10.1], [-7.7, 5.12, 10.6], [-9.25, 5.88, 11.06], [-6.16, 3.49, 11.51], [-3.08, 7.38, 11.99], [-4.62, 8.13, 12.44], [-7.71, 5.74, 12.9], [-4.63, 9.64, 13.38], [-6.18, 10.39, 13.84], [-3.09, 8.04, 14.32], [-6.16, 5.64, 14.7], [-4.61, 6.43, 15.19], [-7.7, 4.02, 15.69], [-4.62, 7.96, 16.2], [-6.14, 8.64, 16.57], [-6.16, 6.27, 16.9], [-3.08, 4.45, 6.59], [-4.62, 5.24, 6.84], [-4.62, 2.97, 7.41], [-1.54, 6.8, 7.64], [-3.08, 7.55, 8.09], [-3.08, 5.21, 8.77], [-3.08, 2.79, 9.2], [-4.62, 3.58, 9.66], [-1.54, 7.48, 10.1], [-4.62, 5.12, 10.6], [-6.16, 5.88, 11.06], [-3.08, 3.49, 11.51], [0.0, 7.38, 11.99], [-1.53, 8.13, 12.45], [-4.61, 5.74, 12.9], [-4.62, 3.36, 13.39], [-6.16, 4.11, 13.84], [-3.07, 1.76, 14.34], [-3.08, 5.64, 14.79], [-1.55, 6.44, 15.24], [-4.64, 4.05, 15.7], [-1.59, 7.99, 16.21], [-3.16, 8.77, 16.84], [-3.14, 6.39, 17.02], [-9.24, 10.73, 6.59], [1.54, 5.24, 6.84], [-10.79, 9.26, 7.41], [-10.79, 6.8, 7.64], [0.0, 1.27, 8.09], [-9.25, 11.49, 8.77], [-9.25, 9.07, 9.2], [1.54, 3.58, 9.66], [-10.79, 7.48, 10.1], [1.54, 5.12, 10.6], [0.0, 5.88, 11.06], [-9.25, 9.77, 11.51], [-9.25, 7.39, 11.97], [-10.79, 8.14, 12.46], [1.54, 5.74, 12.93], [1.54, 3.36, 13.41], [0.0, 4.11, 13.89], [-9.25, 8.01, 14.31], [-9.25, 11.91, 14.81], [-10.78, 6.4, 15.25], [1.55, 4.0, 15.76], [-10.76, 7.94, 16.17], [-0.02, 2.47, 16.93], [-0.03, 0.14, 17.02], [0.0, 4.45, 6.59], [-1.54, 5.24, 6.84], [-1.54, 2.97, 7.41], [1.54, 6.8, 7.64], [0.0, 7.55, 8.09], [0.0, 5.21, 8.77], [0.0, 2.79, 9.2], [-1.54, 3.58, 9.66], [-1.54, 1.2, 10.1], [-1.54, 5.12, 10.6], [-3.08, 5.88, 11.06], [0.0, 3.49, 11.51], [-0.0, 1.11, 12.0], [-1.54, 1.86, 12.47], [-1.54, 5.74, 12.93], [-1.54, 3.37, 13.41], [-3.08, 4.12, 13.86], [-0.0, 1.74, 14.36], [0.0, 5.64, 14.8], [1.54, 6.42, 15.24], [-1.55, 4.03, 15.74], [-1.58, 1.72, 16.25], [-3.17, 2.46, 16.71], [0.02, 6.37, 16.98], [-3.41, 5.03, 29.25], [-1.45, 6.76, 28.95], [-4.67, 8.04, 28.47], [-8.06, 4.67, 28.59], [-7.43, 7.45, 27.82], [-2.71, 8.33, 28.22], [-5.56, 5.35, 27.83], [-4.01, 2.88, 27.52], [-2.83, 6.56, 26.86], [-6.18, 9.63, 26.74], [-3.44, 9.28, 26.35], [-2.76, 4.38, 26.48], [-5.46, 7.24, 26.0], [-7.88, 5.61, 25.83], [-4.41, 4.63, 25.25], [-1.27, 8.01, 25.07], [-1.61, 5.14, 24.72], [-6.49, 4.38, 24.72], [-3.57, 7.23, 24.29], [-5.24, 9.65, 24.14], [-6.18, 6.15, 23.55], [-2.87, 2.96, 23.42], [-5.7, 3.29, 23.04], [-6.51, 8.23, 23.03], [-3.66, 5.26, 22.68], [-1.26, 6.94, 22.53], [-4.74, 7.92, 21.9], [-7.84, 4.6, 21.73], [-7.51, 7.44, 21.29], [-2.66, 8.16, 21.45], [-5.54, 5.4, 20.97], [-3.91, 2.77, 20.85], [-2.92, 6.42, 20.25], [-6.17, 9.67, 20.02], [-3.41, 9.33, 19.85], [-2.81, 4.19, 19.85], [-5.27, 7.31, 19.22], [-7.52, 5.44, 19.11], [-4.49, 4.62, 18.65], [-1.54, 7.99, 18.48], [-1.44, 4.93, 18.59], [-6.28, 3.96, 17.54], [-9.57, 8.17, 29.25], [-7.61, 9.9, 28.95], [1.49, 4.9, 28.47], [-1.9, 1.53, 28.59], [-1.27, 4.31, 27.82], [-8.87, 11.47, 28.22], [0.6, 2.21, 27.83], [-10.17, 6.02, 27.52], [-9.0, 9.7, 26.86], [-0.01, 6.49, 26.74], [2.73, 6.13, 26.35], [-8.92, 7.52, 26.48], [0.71, 4.1, 26.0], [-1.71, 2.47, 25.83], [-10.58, 7.78, 25.25], [-7.44, 11.15, 25.07], [-7.78, 8.28, 24.72], [-0.33, 1.24, 24.72], [-9.73, 10.38, 24.29], [0.93, 6.51, 24.14], [-0.02, 3.01, 23.55], [-9.04, 6.1, 23.42], [-11.83, 6.42, 23.06], [-0.26, 5.1, 23.07], [-9.9, 8.4, 22.58], [-7.41, 10.13, 22.5], [1.5, 4.85, 21.88], [-1.6, 1.5, 21.71], [-1.45, 4.3, 21.5], [-8.73, 11.39, 21.37], [0.53, 2.63, 20.64], [-9.99, 6.19, 20.77], [-9.08, 9.54, 20.31], [0.07, 6.43, 20.03], [-0.21, 0.13, 19.86], [-8.83, 7.2, 19.4], [1.48, 4.59, 18.59], [-2.04, 2.39, 18.67], [-10.47, 8.27, 18.42], [-7.81, 10.97, 18.46], [-7.57, 8.35, 18.26], [-0.12, 1.87, 18.56]], "relaxed_positions_A": [[-6.16, 10.73, 6.59], [-7.7, 11.52, 6.84], [-7.7, 9.26, 7.41], [-7.7, 6.8, 7.64], [-9.25, 7.55, 8.09], [-9.25, 5.21, 8.77], [-6.16, 9.07, 9.2], [-7.71, 9.86, 9.66], [-7.7, 7.48, 10.1], [-7.7, 11.4, 10.6], [-9.25, 12.16, 11.06], [-6.16, 9.77, 11.51], [-6.16, 7.39, 11.97], [-7.7, 8.15, 12.43], [-10.8, 5.77, 12.93], [-7.71, 9.66, 13.39], [-9.25, 10.41, 13.89], [-6.16, 8.03, 14.28], [-9.25, 5.64, 14.79], [-7.7, 6.4, 15.2], [-7.67, 10.32, 15.74], [-7.67, 7.93, 16.11], [-9.17, 8.73, 16.62], [-9.18, 6.38, 17.02], [-6.16, 4.45, 6.59], [-7.7, 5.24, 6.84], [-4.62, 9.26, 7.41], [-4.62, 6.8, 7.64], [-6.16, 7.55, 8.09], [-6.16, 5.21, 8.77], [-3.08, 9.07, 9.2], [-4.62, 9.86, 9.66], [-4.62, 7.48, 10.1], [-7.7, 5.12, 10.6], [-9.25, 5.88, 11.06], [-6.16, 3.49, 11.51], [-3.07, 7.39, 11.99], [-4.62, 8.15, 12.43], [-7.71, 5.74, 12.91], [-4.63, 9.65, 13.38], [-6.18, 10.41, 13.85], [-3.08, 8.05, 14.31], [-6.15, 5.66, 14.72], [-4.6, 6.45, 15.21], [-7.7, 4.03, 15.69], [-4.62, 7.98, 16.23], [-6.14, 8.69, 16.56], [-6.15, 6.28, 16.93], [-3.08, 4.45, 6.59], [-4.62, 5.24, 6.84], [-4.62, 2.97, 7.41], [-1.54, 6.8, 7.64], [-3.08, 7.55, 8.09], [-3.08, 5.21, 8.77], [-3.08, 2.79, 9.2], [-4.62, 3.58, 9.66], [-1.54, 7.48, 10.1], [-4.62, 5.12, 10.6], [-6.16, 5.88, 11.06], [-3.08, 3.49, 11.51], [0.01, 7.4, 11.99], [-1.53, 8.14, 12.45], [-4.61, 5.75, 12.92], [-4.61, 3.37, 13.38], [-6.16, 4.12, 13.86], [-3.06, 1.77, 14.32], [-3.07, 5.65, 14.81], [-1.54, 6.45, 15.26], [-4.63, 4.06, 15.69], [-1.58, 8.01, 16.23], [-3.16, 8.79, 16.84], [-3.12, 6.41, 17.04], [-9.24, 10.73, 6.59], [1.54, 5.24, 6.84], [-10.79, 9.26, 7.41], [-10.79, 6.8, 7.64], [0.0, 1.27, 8.09], [-9.25, 11.49, 8.77], [-9.25, 9.07, 9.2], [1.54, 3.58, 9.66], [-10.79, 7.48, 10.1], [1.54, 5.12, 10.6], [0.0, 5.88, 11.06], [-9.25, 9.77, 11.51], [-9.25, 7.39, 11.98], [-10.79, 8.15, 12.45], [1.54, 5.76, 12.94], [1.54, 3.38, 13.42], [0.01, 4.12, 13.92], [-9.24, 8.03, 14.3], [-9.25, 11.94, 14.83], [-10.78, 6.42, 15.26], [1.55, 4.02, 15.78], [-10.75, 7.97, 16.18], [-0.04, 2.51, 16.96], [-0.03, 0.19, 17.05], [0.0, 4.45, 6.59], [-1.54, 5.24, 6.84], [-1.54, 2.97, 7.41], [1.54, 6.8, 7.64], [0.0, 7.55, 8.09], [0.0, 5.21, 8.77], [0.0, 2.79, 9.2], [-1.54, 3.58, 9.66], [-1.54, 1.2, 10.1], [-1.54, 5.12, 10.6], [-3.08, 5.88, 11.06], [0.0, 3.49, 11.51], [-0.0, 1.11, 12.01], [-1.54, 1.87, 12.45], [-1.53, 5.76, 12.93], [-1.53, 3.38, 13.42], [-3.06, 4.13, 13.87], [0.01, 1.77, 14.35], [0.01, 5.66, 14.82], [1.56, 6.44, 15.26], [-1.56, 4.06, 15.78], [-1.57, 1.77, 16.3], [-3.18, 2.51, 16.74], [0.02, 6.43, 16.99], [-3.4, 5.02, 29.33], [-1.43, 6.76, 29.03], [-4.66, 8.03, 28.54], [-8.05, 4.67, 28.67], [-7.42, 7.44, 27.9], [-2.69, 8.32, 28.29], [-5.55, 5.35, 27.9], [-4.0, 2.88, 27.6], [-2.82, 6.55, 26.94], [-6.16, 9.62, 26.81], [-3.42, 9.27, 26.42], [-2.75, 4.38, 26.55], [-5.44, 7.24, 26.08], [-7.86, 5.6, 25.91], [-4.4, 4.63, 25.32], [-1.26, 8.0, 25.15], [-1.6, 5.14, 24.79], [-6.48, 4.38, 24.8], [-3.55, 7.23, 24.37], [-5.22, 9.64, 24.22], [-6.17, 6.14, 23.62], [-2.86, 2.95, 23.49], [-5.69, 3.31, 23.09], [-6.54, 8.21, 23.1], [-3.67, 5.26, 22.75], [-1.25, 6.95, 22.6], [-4.76, 7.92, 21.95], [-7.83, 4.61, 21.77], [-7.5, 7.48, 21.27], [-2.69, 8.16, 21.53], [-5.54, 5.41, 21.01], [-3.9, 2.79, 20.94], [-2.9, 6.39, 20.3], [-6.13, 9.65, 20.06], [-3.38, 9.36, 19.92], [-2.82, 4.2, 19.88], [-5.25, 7.29, 19.27], [-7.58, 5.43, 19.1], [-4.51, 4.6, 18.66], [-1.54, 7.95, 18.59], [-1.42, 4.93, 18.59], [-6.28, 3.99, 17.54], [-9.56, 8.16, 29.33], [-7.6, 9.9, 29.03], [1.51, 4.89, 28.54], [-1.88, 1.53, 28.67], [-1.25, 4.3, 27.9], [-8.86, 11.46, 28.29], [0.62, 2.21, 27.9], [-10.16, 6.02, 27.6], [-8.98, 9.69, 26.94], [0.0, 6.48, 26.81], [2.74, 6.13, 26.42], [-8.91, 7.52, 26.55], [0.72, 4.1, 26.08], [-1.7, 2.46, 25.91], [-10.56, 7.77, 25.32], [-7.42, 11.14, 25.15], [-7.76, 8.28, 24.79], [-0.32, 1.24, 24.8], [-9.72, 10.37, 24.37], [0.94, 6.5, 24.22], [-0.0, 3.0, 23.62], [-9.02, 6.09, 23.49], [-11.83, 6.4, 23.14], [-0.28, 5.09, 23.13], [-9.93, 8.38, 22.65], [-7.35, 10.13, 22.53], [1.49, 4.93, 21.89], [-1.58, 1.52, 21.76], [-1.44, 4.31, 21.53], [-8.72, 11.39, 21.46], [0.55, 2.67, 20.68], [-9.97, 6.21, 20.83], [-9.09, 9.52, 20.42], [0.09, 6.45, 20.08], [-0.12, 0.16, 19.91], [-8.83, 7.26, 19.45], [1.5, 4.64, 18.66], [-2.04, 2.44, 18.7], [-10.45, 8.33, 18.42], [-7.78, 10.98, 18.52], [-7.55, 8.36, 18.31], [-0.09, 1.96, 18.63]], "largest_force_eV_per_A": 0.078}, "notes_on_the_results": {"warnings": ["Alone, the slab of Mo₃Al₂C has rearranged, moving an atom of Mo by 2.7 Å. Its bare levels are that slab's, and the work is measured against it.", "The joined cell is the search's own, and wasn't started again from the lower bare film, so it may not be the lowest. A lower one would have a higher work, and could have another line-up and dipole.", "The comparison with measurements had each search's own bare slabs and joined cell, so it doesn't test a work that is found this way."]}, "run_times": ["structure search with the learned potential PET-MAD and D3 (204 atoms): 814 s on 16 vCPUs (AMD EPYC).", "r²SCAN+rVV10 relaxation of a slab in our DFT code, 7 runs (84 to 204 atoms): 78 to 590 s each on 16 vCPUs (AMD EPYC).", "r²SCAN+rVV10 single point of a slab in our DFT code, 7 runs (84 to 204 atoms): 42 to 389 s each on 16 vCPUs (AMD EPYC).", "r²SCAN+rVV10 relaxation of the film that starts from the table's slab in our DFT code (84 atoms): 169 s on 16 vCPUs (Intel Xeon).", "r²SCAN+rVV10 single point of the film that starts from the table's slab in our DFT code (84 atoms): 198 s on 16 vCPUs (Intel Xeon)."]}